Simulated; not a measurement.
{"formula": "SiC", "space_group": "P6_3mc", "property": "point defect", "of": {"defect": "As on Si's site", "site": ["Si", "2b", "1/3", "2/3", 0.3751]}, "method": {"name": "r²SCAN supercell at one k-point, searched from several starting structures in PBEsol, corrected for its size, and set against HSE06's band edges, with the energies of the states that are stable or nearly so from a larger supercell of 304 atoms", "program": "VASP 6.6.1, with our DFT code for the band edges and the permittivity, and pydefect 0.10.1 for the correction", "known_error": "Twenty donors' levels were 0.15 eV from measured ones on average, but the seven deeper than 0.1 eV were 0.4 off and the worst 1.4; formation energies were 0.5 eV off for Schottky and Frenkel pairs, nearly all in halides, and a like calculation of neutral oxygen vacancies was 0.8 eV off; those tests had no larger supercell."}, "notes": ["Only the nearest neighbours are listed, so longer bonds may be left out. An element's sites are numbered in the order in which the structure lists them. HSE06 often makes so wide a gap too narrow, by a few tenths of an eV or, in the widest, by over 2 eV, so levels may lie further from one edge or both than is given, and one just inside the true gap may be missed. The edges' error also passes into the formation energies of charged states, and of those with a shallow or localised carrier.", "The remaining notes are on the crystal's structure and ground state.", "The gap in r²SCAN is typically 20 to 30% too narrow, by our tests."], "caution": "Some of these results are doubtful; see the notes after them.", "values": {"host_band_gap_eV": 2.66, "stable_charges": [1, 0], "further_charges_may_be_stable": true, "transition_levels": [{"charges": "+1/0", "above_valence_band_eV": 2.6, "below_conduction_band_eV": 0.05, "kind": "shallow donor"}], "formation_energy_with_fermi_level_at_valence_band_top_eV": {"+1": 0.07, "0": 2.68}, "formation_energy_with_fermi_level_in_mid_gap_eV": 1.4, "growth_for_these_energies": {"favours_the_defect": "most", "chemical_potentials_from_elements_at_0_K_eV": {"As": 0.0, "Si": -0.6}, "in_equilibrium_with": ["elemental As", "elemental C"]}}, "measured": ["Measured on SiC (4H, P63mc): defect level below the conduction band 127 meV (for As, donor, cubic site).", "Measured on SiC (4H, P63mc): defect level below the conduction band 66.8 meV (for As, donor, hexagonal site).", "Measured on SiC (4H, P63mc): defect level below the conduction band 0.127 eV (for As, donor, cubic site).", "Measured on SiC (4H, P63mc): defect level below the conduction band 67 meV (for As, donor, hexagonal site, Hall effect)."], "structure": {"cell": {"a": 3.079, "c": 20.137}, "sites": [["Si", "2a", 0, 0, 0], ["Si", "2b", "1/3", "2/3", 0.1249], ["Si", "2b", "1/3", "2/3", 0.3751], ["Si", "2b", "1/3", "2/3", 0.75], ["C", "2a", 0, 0, 0.0938], ["C", "2b", "1/3", "2/3", 0.2186], ["C", "2b", "1/3", "2/3", 0.4688], ["C", "2b", "1/3", "2/3", 0.844]], "relaxed_in": "r²SCAN", "starting_structure": "a measured one from the Crystallography Open Database"}, "ground_state": {"method": "r²SCAN", "program": "our DFT code", "energy_above_hull_meV_per_atom": 0, "magnetic_order": "none"}, "notes_on_the_results": {"notes": ["Charges from +1 to −1 were calculated, in a supercell of 144 atoms whose images lie 9.2 Å apart. There, at one mean-value k-point, away from Γ, VASP relaxed 27 defect structures with PBEsol, and then, with r²SCAN, the best at each charge that the defect held. A relaxation stops, often at its first step in the second functional, once it is predicted to gain under 4 meV more in the first or 8 meV in the second, and that gain is counted. One that runs out of steps may have up to 50 meV left. The size correction (after Kumagai and Oba) uses a static permittivity of 9.8 to 10.1 by axis. Each of three sites of Si had its own search through the charges. The numbers here are for the site Si3, on which the defect costs least in r²SCAN, to within 0.05 eV, at a charge of +1. Of the four sites that Si has, only three were calculated.", "Aligned by the mean electrostatic potential, HSE06's valence-band top lies 0.49 eV below r²SCAN's, and its conduction-band bottom 0.02 eV above r²SCAN's, whose gap is 2.14 eV with the supercell's settings. Unless it is said below, a deep level stays put while those edges move, so its depth changes by that edge's shift.", "With r²SCAN, VASP also relaxed the states that are stable or nearly so in a larger supercell, of 304 atoms whose images lie 13.4 Å apart, and corrected them likewise. That changed their energies by −0.03 eV at +1. The results include those changes, while the structures and any other state's energy are the first cell's. Counting from the valence-band top, the first cell alone gave (+1/0) shallow, about 0.053 eV from the conduction-band bottom by a hydrogen-like model.", "The level (+1/0) is shallow: no deeper state of its electron was found by a search that began in PBEsol, and a hydrogen-like model with a calculated band mass of 0.38 free-electron masses binds it by roughly 0.053 eV.", "At a charge of +1, it has 4 C at 1.93 Å, where Si had 4 C at 1.89 Å.", "At a charge of −1 the extra electrons spread widely from each of the search's usual starting structures that settled in PBEsol, whose conduction band lies too low. So four distorted starting structures were relaxed again at a k-point where that band lies 0.39 eV higher. None gave a settled structure with those electrons localised in the gap. A DX centre isn't ruled out.", "The levels on the other sites are only for information, and are from r²SCAN's energies in the first supercell, counted from HSE06's valence-band top. On Si2 it costs 0.02 eV more in mid-gap, and has (+1/0) shallow, about 0.053 eV from the conduction-band bottom by a hydrogen-like model. On Si4 it costs 0.03 eV more in mid-gap, and has (+1/0) shallow, about 0.053 eV from the conduction-band bottom by a hydrogen-like model.", "The remaining notes are on the crystal's structure and ground state.", "One structure of this formula that might lie lower, SiC (a second form in space group R3m, with 98 atoms in its primitive cell), went uncalculated, so the energy above the hull may be too low."]}, "run_times": {"this_property": ["Our DFT code, r²SCAN single point (16 atoms, 128 k-points): 8 s on 4 vCPUs (AMD EPYC).", "Our DFT code, HSE06 single point (16 atoms, 128 k-points): 29 s on 16 vCPUs (AMD EPYC).", "Our DFT code, r²SCAN single point with band energies (16 atoms, 200 k-points, bands at 4 k-points): 8 s on 4 vCPUs (AMD EPYC).", "Our DFT code, r²SCAN DFPT Γ-point phonons, permittivity and Born charges with their ground state (16 atoms, 128 k-points, further k-points of its own for the field's response): 30 s on 16 vCPUs (AMD EPYC).", "pydefect, finite-size charge corrections, 28 runs: 2 to 4 s each on 4 vCPUs (AMD EPYC), summing to 95 s.", "Its runs, timed or not, include those on the perfect crystal, and any on an element, but not those behind its hull of competing phases."]}}